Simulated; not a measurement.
{"formula": "Pb5S2I6", "space_group": "C2/m", "property": "the gap in a hybrid made for molecules, with unscreened exchange at long range", "method": {"name": "a long-range corrected hybrid, starting from the crystal as relaxed in r²SCAN+rVV10", "program": "dft", "settings": {"hybrid": "CAM-B3LYP"}, "run_in": "CAM-B3LYP", "as_run": ["The DFT code calculated the crystal as relaxed in r²SCAN+rVV10, with no atom moved, in CAM-B3LYP, which has 19% exact exchange at short range and 65% at long range, with parameters fitted to molecules."], "in_general": "CAM-B3LYP (Yanai et al., 2004) and LC-ωPBE (Vydrov and Scuseria, 2006) lack a crystal's screening. Spin–orbit coupling and zero-point motion are left out. Allowing for those, in our tests CAM-B3LYP's gaps were 1 to 3 eV too wide in semiconductors and main-group oxides, and LC-ωPBE's 4 to 5, reaching 5 and 7 with partly filled d shells. CAM-B3LYP was within about 1 eV in alkali halides and alkaline-earth fluorides. The DFT code gives the levels and the moments. Our own scripts find the band edges, taking levels between the k-mesh's points from a like hybrid of shorter range.", "caveats": ["Spin–orbit coupling, which is left out, may narrow this gap. In our tests on 186 insulators with lead, pooled over methods from PBE and r²SCAN to hybrids and G₀W₀, it took 0.3 eV off the gap in the median, and up to 1.4."]}, "notes": ["The DFT code calculated the crystal as relaxed in r²SCAN+rVV10, with no atom moved, in CAM-B3LYP, which has 19% exact exchange at short range and 65% at long range, with parameters fitted to molecules."], "values": {"band_gap_by_CAM-B3LYP_in_eV": 4.97}, "structure": {"cell": {"a": 14.4, "b": 4.451, "c": 14.642, "beta": 98.04}, "sites": [["Pb", "2a", 0, 0, 0], ["Pb", "4i", 0.127, 0, 0.4637], ["Pb", "4i", 0.216, 0, 0.7606], ["S", "4i", 0.281, 0, 0.5951], ["I", "4i", 0.1193, 0, 0.2036], ["I", "4i", 0.3633, 0, 0.0645], ["I", "4i", 0.4268, 0, 0.3557]], "relaxed_in": "r²SCAN+rVV10", "starting_structure": "a measured one from the Crystallography Open Database"}, "notes_on_the_results": {"notes": ["Band gap (CAM-B3LYP): 4.97 eV, direct, at the zone-boundary point k = (1, 0, 0). Spin–orbit coupling, which is left out, may narrow this gap. In our tests on 186 insulators with lead, pooled over methods from PBE and r²SCAN to hybrids and G₀W₀, it took 0.3 eV off the gap in the median, and up to 1.4. r²SCAN+rVV10's own gap is 2.09 eV, and direct. Here k is in the reciprocal axes of the conventional cell."]}, "run_times": {"this_calculation": ["CAM-B3LYP single point (13 atoms, 24 k-points): 3.1 min on 16 vCPUs (AMD EPYC).", "The DFT code, double-range-separated hybrid single point with band energies (13 atoms, 24 k-points, bands at 5 k-points): 2.1 min on 16 vCPUs (AMD EPYC).", "Together these used 82 vCPU-minutes."]}}